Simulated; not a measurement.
{"formula": "Mn6FeSnN2", "space_group": "P4/mmm", "property": "orbital make-up of the electronic states", "method": {"name": "r²SCAN, with Löwdin's projections of the states", "program": "our DFT code", "known_error": "In our tests on 61 crystals, our DFT code and VASP agreed within 0.05 eV on a centre and 1 point on a share nine times in ten, but another choice of orbitals often changes a share by 10 to 60% of itself, and typically moves a centre by 0.1 eV, or by 0.3 for an early metal's d and 0.7 for a metal's p."}, "notes": ["Our DFT code projects the states on free atoms' orbitals, made orthogonal by Löwdin's method, and our own script averages over energy, so counts and shares are approximate.", "A shell's centre is the mean energy of the middle 80% of its filled states, over all its element's atoms, and its marks are the means around their 10% and 90% points. Its count includes its share of the bonds, so a formally empty shell has one too.", "What a shell has below the lowest energy that is counted, as in the 2s bands of N, O and F, is left out, so its count can be short.", "Energies are from the Fermi level, and states are counted down to −12 eV, or −17 for Sn 5s. A shell may have gaps between its marks, so its centre is a mean and needn't be a level. Weight in a distant band can pull a mark far out, and the centre too.", "Densities of states are of both spins, and are converged to about 5%, except beside narrow peaks and in dips. Those at the Fermi level are averaged over about 0.1 eV, so beside a steep edge they take in its tail.", "The rest of the states lies in shells that aren't named, such as most elements' outer s, or in no orbital, as between the atoms. Most metals' empty p shells aren't projected on, so their neighbours' counts and shares take in part of that weight.", "These states are calculated without spin–orbit coupling, which would split Sn 5p.", "The remaining notes are on the crystal's structure and ground state.", "r²SCAN can give a metal moments that are too large, or that the real one lacks, and can choose the wrong order.", "r²SCAN's large moments on Mn made several metals' volumes over 5% too large in our tests.", "r²SCAN puts the magnetic metals Cr, Fe and Co too low in energy beside many of their compounds, so this crystal's energy above the hull may be too high."], "structure": {"cell": {"a": 4.027, "c": 7.948}, "sites": [["Mn", "1a", 0, 0, 0], ["Mn", "1b", 0, 0, 0.5], ["Mn", "4i", 0, 0.5, 0.2367], ["Fe", "1c", 0.5, 0.5, 0], ["Sn", "1d", 0.5, 0.5, 0.5], ["N", "2g", 0, 0, 0.2515]], "relaxed_in": "r²SCAN", "starting_structure": "a calculated one, made by putting other elements into a structure from the Materials Project or the Crystallography Open Database and relaxing it with the learned potential PET-OMat"}, "values": {"filled_shells": {"Mn 3d": {"electrons_per_atom": 5.6, "centre_eV": -2.86, "lower_mark_eV": -5.5, "upper_mark_eV": -1.0}, "Fe 3d": {"electrons_per_atom": 6.7, "centre_eV": -2.41, "lower_mark_eV": -4.1, "upper_mark_eV": -0.8}, "Sn 5s": {"electrons_per_atom": 1.6, "centre_eV": -8.51, "lower_mark_eV": -9.9, "upper_mark_eV": -2.9}, "Sn 5p": {"electrons_per_atom": 3.3, "centre_eV": -3.77, "lower_mark_eV": -6.6, "upper_mark_eV": -1.0}, "N 2p": {"electrons_per_atom": 4.4, "centre_eV": -6.02, "lower_mark_eV": -7.6, "upper_mark_eV": -2.5}}, "states_at_the_fermi_level_per_eV_per_atom": 0.35, "mean_states_per_eV_per_atom_in_ranges_from_the_fermi_level": {"−1.5 to 0 eV": 0.66, "−0.3 to 0 eV": 0.34, "0 to 0.3 eV": 0.42, "0 to 1.5 eV": 0.62}, "shares_at_the_fermi_level_percent": {"Mn 3d": 64, "Fe 3d": 10, "Sn 5p": 8, "N 2p": 7, "Sn 5s": 1, "the rest": 11}, "states_at_the_fermi_level_per_eV_per_atom_of_its_element": {"Mn 3d": 0.37, "Fe 3d": 0.36, "Sn 5s": 0.036, "Sn 5p": 0.27, "N 2p": 0.12}}, "ground_state": {"method": "r²SCAN", "program": "our DFT code", "energy_above_hull_meV_per_atom": 23, "magnetic_order": "ferrimagnetic"}, "notes_on_the_results": {"notes": ["Within 1.5 eV of the Fermi level the density of states, per eV and atom and averaged over about 0.1 eV, is highest (1.04) at −0.85 eV. Within 1.5 eV of the Fermi level it is lowest (0.33) at −0.05 eV."]}, "run_times": {"this_property": ["Our DFT code, r²SCAN single point with density of states (10 atoms, 405 k-points, 2,304-point k-mesh for the density of states, spin-polarised): 43 s on 16 vCPUs (AMD EPYC)."]}}